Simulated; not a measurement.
{"formula": "NiRh3As2", "space_group": "Ibam", "property": "Bader charges", "method": {"name": "r²SCAN, with Bader's analysis of the density", "program": "our DFT code", "known_error": "In our tests on over 100 crystals, our DFT code's and VASP's mean charges of an element differed by 0.01 e in the median, and by about 0.3 e at most, in perchlorates, where our DFT code's match a calculation with all the electrons."}, "notes": ["Sites are numbered by element in the order of the structure's list, and are given only where an element's atoms differ by 0.05 e or more.", "A Bader charge is not an oxidation state: in a salt it's usually smaller, and in an alloy it also counts how the atoms share the space.", "Our own script averages the atoms' charges, and gives any maximum of the density on a bond between two like atoms of a non-metal or metalloid to those atoms.", "Electrons between the atoms, as in an electride, count as an atom's unless the density has a maximum there."], "structure": {"cell": {"a": 5.177, "b": 12.307, "c": 5.266}, "sites": [["Ni", "4a", 0, 0, 0.25], ["Rh", "4b", 0.5, 0, 0.25], ["Rh", "8j", 0.2302, 0.1842, 0], ["As", "8j", 0.2425, 0.874, 0]], "relaxed_in": "r²SCAN", "starting_structure": "a calculated one from the Alexandria database"}, "values": {"mean_charges_e": {"Ni": 0.15, "Rh": -0.09, "As": 0.06}, "charges_of_unlike_sites_e": {"Rh1": -0.18, "Rh2": -0.04}, "mean_basin_volumes_Å3": {"Ni": 10.3, "Rh": 15.3, "As": 13.8}}, "ground_state": {"method": "r²SCAN", "program": "our DFT code", "energy_above_hull_meV_per_atom": 85, "magnetic_order": "none"}, "run_times": {"this_property": ["Our DFT code, r²SCAN single point with Bader charges (12 atoms, 512 k-points): 77 s on 4 vCPUs (Intel Xeon)."]}}